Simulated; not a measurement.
{"series": "Core levels of the products of the adsorption of the compounds MMe3 on bare Ge(100), with buckled dimers (p(2×2))", "what_changes": "the central atom M", "about": "These values are gathered from the members' own records, and the series may have further members that aren't given here. A pair of members is compared in the methods that have both. The methods disagree on it if two put it in opposite orders, each by more than any stated margin, and it's otherwise too close to tell if one is within that margin. Signs are counted likewise. A percentage is null where the mean size is within the margin. Agreement between methods doesn't show that they're right.", "quantities": [{"quantity": "shift of the named atom's line from the free molecule's, in eV", "methods_and_checks": ["Plane-wave PAW DFT in VASP 6.6.1, as the difference of total energies with and without a core hole, corrected on a surface for the hole's periodic images. Each functional takes the same structure, which r²SCAN+rVV10 in our DFT code relaxed, mostly from a learned potential's proposal. Each element's binding energies are tied to one measured line, so the functionals' agreement on their size shows little, and it's their changes between members that test them. The runs have a frozen core, and on our test molecules r²SCAN's 2p shifts of Al, Si, P and S were on average 6 to 7% larger than all-electron PySCF's, by up to 0.6 eV, and some metals' were off by as large a share or more. A small shift whose initial- and final-state parts nearly cancel can be off by a larger one. A member with unlike atoms of an element gives the sort that its note names. Unless the quantity names an element, that atom can be of another element from one member to the next, as the one that binds comes first. Outside metals each face has its own zero, its vacuum level, so a change of binding energy between faces includes that of their potentials, and spectra wouldn't show it as it stands. Members can differ in their site and coverage, and their own records have the known errors."], "members": [{"member": "AlMe3", "note": "2p3/2 of Al in C2H6Al, bonded to 2 C, and to Ge of the surface; counted from free AlMe3's Al bonded to 3 C; its sort is unchecked against measurements", "r²SCAN": -1.4, "HSE06": -1.4, "PBEsol": -1.48}, {"member": "GaMe3", "note": "2p3/2 of Ga in C2H6Ga, bonded to 2 C, and to Ge of the surface; counted from free GaMe3's Ga bonded to 3 C; its sort is unchecked against measurements", "r²SCAN": -1.36, "HSE06": -1.36, "PBEsol": -1.46}, {"member": "InMe3", "note": "3d5/2 of In in C2H6In, bonded to 2 C, and to Ge of the surface; counted from free InMe3's In bonded to 3 C; its sort is unchecked against measurements", "r²SCAN": -1.23, "HSE06": -1.24, "PBEsol": -1.35}], "agreement": {"margin": 0.1, "all methods": {"on_each_member's_sign": {"agree": 3, "disagree": 0}, "on_each_pair's_order": {"agree": 2, "disagree": 0, "too_close_to_tell": 1}}, "HSE06 against r²SCAN": {"on_each_member's_sign": {"agree": 3, "disagree": 0}, "on_each_pair's_order": {"agree": 2, "disagree": 0, "too_close_to_tell": 1}, "mean_difference": -0.00333, "mean_absolute_difference_as_percent_of_the_mean_size": 0.3, "mean_absolute_difference_in_changes_between_members_as_percent_of_their_mean_size": 5.9}, "PBEsol against r²SCAN": {"on_each_member's_sign": {"agree": 3, "disagree": 0}, "on_each_pair's_order": {"agree": 2, "disagree": 0, "too_close_to_tell": 1}, "mean_difference": -0.1, "mean_absolute_difference_as_percent_of_the_mean_size": 7.5, "mean_absolute_difference_in_changes_between_members_as_percent_of_their_mean_size": 23.5}}}, {"quantity": "C 1s binding energy from the clean face's vacuum level, in eV", "methods_and_checks": ["Plane-wave PAW DFT in VASP 6.6.1, as the difference of total energies with and without a core hole, corrected on a surface for the hole's periodic images. Each functional takes the same structure, which r²SCAN+rVV10 in our DFT code relaxed, mostly from a learned potential's proposal. Each element's binding energies are tied to one measured line, so the functionals' agreement on their size shows little, and it's their changes between members that test them. The runs have a frozen core, and on our test molecules r²SCAN's 2p shifts of Al, Si, P and S were on average 6 to 7% larger than all-electron PySCF's, by up to 0.6 eV, and some metals' were off by as large a share or more. A small shift whose initial- and final-state parts nearly cancel can be off by a larger one. A member with unlike atoms of an element gives the sort that its note names. Unless the quantity names an element, that atom can be of another element from one member to the next, as the one that binds comes first. Outside metals each face has its own zero, its vacuum level, so a change of binding energy between faces includes that of their potentials, and spectra wouldn't show it as it stands. Members can differ in their site and coverage, and their own records have the known errors."], "members": [{"member": "AlMe3", "note": "1s of C in CH3, bonded to 3 H, and to Ge of the surface; its sort is unchecked against measurements", "r²SCAN": 288.57, "HSE06": 288.56, "PBEsol": 288.59}, {"member": "GaMe3", "note": "1s of C in CH3, bonded to 3 H, and to Ge of the surface; its sort is unchecked against measurements", "r²SCAN": 288.58, "HSE06": 288.57, "PBEsol": 288.6}, {"member": "InMe3", "note": "1s of C in CH3, bonded to 3 H, and to Ge of the surface; its sort is unchecked against measurements", "r²SCAN": 288.59, "HSE06": 288.57, "PBEsol": 288.6}], "agreement": {"margin": 0.1, "all methods": {"on_each_member's_sign": {"agree": 3, "disagree": 0}, "on_each_pair's_order": {"agree": 0, "disagree": 0, "too_close_to_tell": 3}}, "HSE06 against r²SCAN": {"on_each_member's_sign": {"agree": 3, "disagree": 0}, "on_each_pair's_order": {"agree": 0, "disagree": 0, "too_close_to_tell": 3}, "mean_difference": -0.0133, "mean_absolute_difference_as_percent_of_the_mean_size": 0.0, "mean_absolute_difference_in_changes_between_members_as_percent_of_their_mean_size": null}, "PBEsol against r²SCAN": {"on_each_member's_sign": {"agree": 3, "disagree": 0}, "on_each_pair's_order": {"agree": 0, "disagree": 0, "too_close_to_tell": 3}, "mean_difference": 0.0167, "mean_absolute_difference_as_percent_of_the_mean_size": 0.0, "mean_absolute_difference_in_changes_between_members_as_percent_of_their_mean_size": null}}}, {"quantity": "shift from the substrate's own line, of a surface atom that the species has changed, in eV", "methods_and_checks": ["Plane-wave PAW DFT in VASP 6.6.1, as the difference of total energies with and without a core hole, corrected on a surface for the hole's periodic images. Each functional takes the same structure, which r²SCAN+rVV10 in our DFT code relaxed, mostly from a learned potential's proposal. Each element's binding energies are tied to one measured line, so the functionals' agreement on their size shows little, and it's their changes between members that test them. The runs have a frozen core, and on our test molecules r²SCAN's 2p shifts of Al, Si, P and S were on average 6 to 7% larger than all-electron PySCF's, by up to 0.6 eV, and some metals' were off by as large a share or more. A small shift whose initial- and final-state parts nearly cancel can be off by a larger one. A member with unlike atoms of an element gives the sort that its note names. Unless the quantity names an element, that atom can be of another element from one member to the next, as the one that binds comes first. Outside metals each face has its own zero, its vacuum level, so a change of binding energy between faces includes that of their potentials, and spectra wouldn't show it as it stands. Members can differ in their site and coverage, and their own records have the known errors."], "members": [{"member": "AlMe3", "note": "3d5/2 of surface Ge bonded to 3 Ge, and to C of the species; its sort is unchecked against measurements", "r²SCAN": -0.05, "HSE06": -0.03, "PBEsol": -0.05}, {"member": "GaMe3", "note": "3d5/2 of surface Ge bonded to 3 Ge, and to C of the species; its sort is unchecked against measurements", "r²SCAN": -0.04, "HSE06": -0.02, "PBEsol": -0.04}, {"member": "InMe3", "note": "3d5/2 of surface Ge bonded to 3 Ge, and to C of the species; its sort is unchecked against measurements", "r²SCAN": -0.05, "HSE06": -0.04, "PBEsol": -0.05}], "agreement": {"margin": 0.1, "all methods": {"on_each_member's_sign": {"agree": 0, "disagree": 0, "too_close_to_tell": 3}, "on_each_pair's_order": {"agree": 0, "disagree": 0, "too_close_to_tell": 3}}, "HSE06 against r²SCAN": {"on_each_member's_sign": {"agree": 0, "disagree": 0, "too_close_to_tell": 3}, "on_each_pair's_order": {"agree": 0, "disagree": 0, "too_close_to_tell": 3}, "mean_difference": 0.0167, "mean_absolute_difference_as_percent_of_the_mean_size": null, "mean_absolute_difference_in_changes_between_members_as_percent_of_their_mean_size": null}, "PBEsol against r²SCAN": {"on_each_member's_sign": {"agree": 0, "disagree": 0, "too_close_to_tell": 3}, "on_each_pair's_order": {"agree": 0, "disagree": 0, "too_close_to_tell": 3}, "mean_difference": 0.0, "mean_absolute_difference_as_percent_of_the_mean_size": null, "mean_absolute_difference_in_changes_between_members_as_percent_of_their_mean_size": null}}}]}